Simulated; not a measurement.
{"formula": "Tl2UPu2S6", "space_group": "C2/m", "property": "magnetic ground state among collinear orders", "method": {"name": "r²SCAN+rVV10", "program": "dft", "known_error": "On compounds of Ce, Yb and the actinides in our tests, it told rightly whether a magnet has a net moment or is an antiferromagnet in 29 of 41, and gave moments to 30 of 43 that have no magnetic order."}, "notes": ["The moments are spins alone, and a site's is that within a sphere whose radius is about 0.4 of its atom's shortest bond.", "A label such as S1 counts that element's sites, in the structure's order.", "The values with spin–orbit coupling rest on a further run, with no atom moved and the spins started along c. All the others leave it out. A small change in an actinide's spin doesn't show that the coupling matters little.", "A partly filled 5f shell has several states in r²SCAN, and a calculation can end in one that is up to 0.1 eV per atom above the lowest, with another gap and another ranking of the magnetic orders.", "The moments on uranium and plutonium are the spins alone, without the orbital moment, which opposes the spin and is usually as large or larger. The real moments on uranium and plutonium, and their order, may be quite different, or they may vanish. With five 5f electrons plutonium's real moment is about 1 μB at most, and with six it is zero, so a larger spin here doesn't mean a larger real moment.", "r²SCAN puts the filled 5f levels of uranium and plutonium too high and the empty ones too low, so the real gap may be much wider than r²SCAN's."], "caution": "Some of these results are doubtful; see the notes after them.", "values": {"magnetic_order": "ferromagnetic", "kind_of_order_is_decided_in_this_method": true, "net_moment_μB_per_formula_unit": 12.0, "magnetisation_T": 0.44, "site_moments_μB": {"U": 1.93, "Pu": 4.72, "S1": -0.07, "S2": -0.08}, "with_spin_orbit": {"sizes_of_spin_moments_μB": {"U": 1.8, "Pu": 4.53}, "net_spin_moment_μB_per_formula_unit": 11.59}, "without_it_on_the_same_k_points": {"sizes_of_spin_moments_μB": {"U": 1.93, "Pu": 4.72}, "net_spin_moment_μB_per_formula_unit": 12.0}}, "structure": {"cell": {"a": 7.074, "b": 12.232, "c": 7.709, "beta": 108}, "sites": [["Tl", "4g", 0, 0.1699, 0], ["U", "2c", 0, 0, 0.5], ["Pu", "4h", 0, 0.3353, 0.5], ["S", "4i", 0.2572, 0, 0.2992], ["S", "8j", 0.2278, 0.1627, 0.6957]], "relaxed_in": "r²SCAN+rVV10", "starting_structure": "a calculated one from the Alexandria database"}, "ground_state": {"method": "r²SCAN+rVV10", "program": "dft", "energy_above_hull_meV_per_atom": 56}, "notes_on_the_results": {"notes": ["By their coarse meshes of k-points, the list's energies can be several meV off.", "This is the lowest state found from 12 collinear starts. The list's distances and energies, per U or Pu atom, are from rougher runs with fewer k-points, on the structure relaxed from parallel spins. With the two compared states relaxed and with the full k-points, the best other state lies 1.5 meV per U or Pu atom higher. The gap depends on the magnetic order: on the k-points of the final runs in r²SCAN+rVV10, an order with opposed spins at +1.5 meV per U or Pu atom has a gap about 0.5 eV wider than the given order's. The list leaves out further states, from +14.6 up."]}}